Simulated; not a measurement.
{"formula": "AlNbO4", "space_group": "Pbcn", "property": "relaxed structure and formation energy", "method": {"name": "r²SCAN", "program": "dft", "known_error": "On oxides and halides in our tests, it missed measured formation enthalpies by 0.07 eV per atom and volumes by 1% on average. Its competing phases and elements may have used one too. Put on one zero, their energies agreed within 0.13 meV per atom in nine of ten, but about one magnetic run in fifty ended in another state."}, "notes": ["A learned potential took the relaxation's first steps, and DFT finished it. No distortion of lower symmetry was looked for, except any that an order of spins or orbitals brings, so the crystal may be unstable against one.", "The hull is built from a list of measured and predicted phases of these elements, in the same method. Most of those were relaxed by a learned potential and then loosely by DFT, which in a few left the potential's cell as it was.", "In our tests the cohesive energies of 22 transition metals missed by 0.4 eV per atom on average, and a compound carries its elements' errors in proportion.", "A label such as O1 counts that element's sites, in the structure's order.", "The formation energy is relative to fcc Al, bcc Nb and O₂ molecules.", "In a wide-gap oxide of Ti, V, Nb, Ta, Mo or W, the gap in r²SCAN is typically 0 to 15% below the measured edge of absorption, by our tests."], "values": {"formation_energy_eV_per_atom": -3.074, "energy_above_hull_meV_per_atom": 17, "cohesive_energy_eV_per_atom": 6.64, "band_gap_eV": 3.2, "gap_is_direct": false, "least_direct_gap_eV": 3.31, "density_g_per_cm3": 5.07, "volume_Å3_per_atom": 10.03, "magnetic_order": "none", "dimensions_of_bonding": 3, "is_polar": false, "nearest_neighbours_Å": {"Al–O": 1.88, "Nb–O": 1.91}, "neighbours": {"Al": "6 O (4 at 1.88 and 2 at 1.92 Å) [AlO₆ octahedron, angles 85 to 96°]", "Nb": "6 O (2 at 1.91, 2 at 2.01 and 2 at 2.10 Å) [NbO₆ octahedron, angles 76 to 99°]", "O1": "1 Al at 1.88 Å and 2 Nb at 2.01 and 2.10 Å", "O2": "2 Al at 1.88 and 1.92 Å and 1 Nb at 1.91 Å"}, "shortest_distances_of_other_pairs_Å": {"Al–Al": 2.81, "Al–Nb": 3.02, "Nb–Nb": 3.77}, "lowest_mixture_of_other_formulas": [{"formula": "Nb2O5", "space_group": "C2/c", "share_of_atoms": 0.583, "formation_energy_eV_per_atom": -2.889, "structure_is_from": "the Materials Project"}, {"formula": "Al2O3", "space_group": "R-3c", "share_of_atoms": 0.417, "formation_energy_eV_per_atom": -3.308, "structure_is_from": "the Materials Project"}], "energy_above_that_mixture_meV_per_atom": -10}, "structure": {"cell": {"a": 4.478, "b": 11.299, "c": 4.759}, "sites": [["Al", "4c", 0, 0.0662, 0.25], ["Nb", "4c", 0, 0.3331, 0.25], ["O", "8d", 0.2266, 0.1869, 0.0806], ["O", "8d", 0.2324, 0.0572, 0.5773]], "relaxed_in": "r²SCAN", "before_relaxation": {"source": "a guess, made by putting other elements into another crystal's structure, and relaxing or resizing it with learned potentials", "space_group": "Pbcn", "cell": {"a": 4.48, "b": 11.301, "c": 4.762}, "sites": [["Al", "4c", 0, 0.0667, 0.25], ["Nb", "4c", 0, 0.3336, 0.25], ["O", "8d", 0.2265, 0.1867, 0.0795], ["O", "8d", 0.2318, 0.0575, 0.5783]]}}, "notes_on_the_results": {"notes": ["Through its 6 O, Al shares edges with 2 Al and 1 Nb, and corners with 6 Nb. Through its 6 O, Nb shares an edge with 1 Al, and corners with 6 Al and 4 Nb (Nb–O–Nb 133°).", "The crystal lies 17 meV per atom above another structure of this formula, one from the Materials Project in space group C2/m. That structure has a formation energy of −3.091 eV per atom and 11.8 Å³ per atom, and is listed with 12 atoms in its primitive cell. On its own mesh of k-points, that structure's gap is 4.1 eV in r²SCAN.", "The relaxed crystal is itself among the listed phases, one built by analogy with a form of AlTaO₄.", "No moments survive from a start with parallel spins.", "The band gap is indirect, from a point near k = (0.4, 0, 0) to Γ. The least direct gap lies at Γ. Here k is in the reciprocal axes of the conventional cell."]}, "run_times": {"relaxation_and_ground_state": ["The learned potential PET-MAD, first guess at the structure, which DFT may not use (24 atoms): 20 s on 4 vCPUs (AMD EPYC).", "r²SCAN single point, 2 runs (24 atoms): 19 s (40 k-points, spin-polarised) and 21 s (168 k-points) on 4 vCPUs (AMD EPYC).", "r²SCAN relaxation (24 atoms, 40 k-points, 6 steps): 8 s on 16 vCPUs (AMD EPYC).", "r²SCAN single point with band energies (24 atoms, 40 k-points, bands at 79 k-points): 11 s on 16 vCPUs (AMD EPYC).", "r²SCAN single point with band energies (24 atoms, 40 k-points, bands at 18 k-points): 14 s on 4 vCPUs (AMD EPYC).", "Together these used 10 vCPU-minutes."]}}